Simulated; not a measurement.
{"fragment": "Ir(cyclo[CCHCHCHCH])", "formula": "IrC5H4", "face": "Ir(100)", "about": "Part of a network of reactions for the thermal atomic layer deposition of Ir on itself. The slab was cut from the crystal at rev-vdW-DF2's lattice (a = 3.859 Å), and is 7.7 Å thick, with its lowest 60% of atoms held. In rev-vdW-DF2 its surface energy is 22% above that of the lowest face that was tried, (111). In rev-vdW-DF2's tests of this slab with Cl, CO and an adatom, a finer k-mesh than the energies' moved an energy of adsorption by up to 0.009 eV (0.5%), a wider cell (where the site was the same) by 0.02 eV (0.9%), and more held layers by 0.06 eV (3.3%), where the percentages are of those energies' mean size. This face is as it was cut. A real clean Ir(100) takes on a denser, nearly hexagonal top layer, which many adsorbates undo, and which wasn't calculated.", "method": "Plane-wave PAW DFT. rev-vdW-DF2 made the structures and vibrations, from starts that learned potentials proposed, and r²SCAN+rVV10, optB88-vdW and RPBE are single points on those structures. optB88-vdW is close kin to rev-vdW-DF2, so their agreement shows little, and RPBE has no dispersion, so it binds large fragments too weakly. A star marks what is adsorbed. Each fragment is alone in its cell on a clean face, where a film that grows is crowded and rough. Energies are electronic, with no zero-point energy unless they say so. The slab is Ir80, with its lowest 48 atoms held, in a cell of 1.19 nm² by 25 Å, with a dipole correction. Its k-mesh is 2×2 shifted for structures and 3×3 shifted for energies, which are extrapolated from a Gaussian smearing of 0.2 eV. Each energy had a search for lower electronic states. rev-vdW-DF2's also tested for a magnet, and the other methods have spin only where it found one. Free molecules and solids were relaxed in rev-vdW-DF2 too, in cells and meshes of their own, and each method has one cutoff for them and the slab. Atoms count as bonded within 1.22 times the sum of their covalent radii plus 0.1 Å, and hollows of different stacking aren't told apart. Wavenumbers are with the slab held still, so by the reduced mass the stretch of a bond to one of its atoms is too low, by up to about half where that atom is much the lighter.", "search": "The learned potential PET-MAD relaxed 112 starts, which were made by docking it at random sites. It then tried 96 changes to the lowest. Another learned potential relaxed 144 more starts. DFT relaxed 5 of the proposed structures.", "known_errors": ["Against 9 binding energies of H, O and small molecules on Ru, Rh and Ir, derived from measurements, the mean absolute error was 0.33 eV (29% of the mean size) in rev-vdW-DF2, 0.49 (43%) in r²SCAN+rVV10, 0.33 (29%) in optB88-vdW and 0.29 (25%) in RPBE. In rev-vdW-DF2, all of them were too strong. RPBE's error is mostly that of NH₃ and two alkanes, which it binds too weakly or not at all. In rev-vdW-DF2, 7 differences between them of over 0.2 eV (0.61 on average) were 25% off, and 100% had the right sign. So rev-vdW-DF2 missed our pass mark (0.2 eV and 25%, with differences under 50% off and 85% right in sign). Trends between faces are barely tested. No measured case had a halogen, a precursor or a large ligand, or was on Mo or a compound.", "In all 26 whole reactions that were checked against tabulated enthalpies (of metal halides, carbonyls and RuO₄), all four methods put the way from the gaseous precursor to the film too far uphill, by a mean 1.6 to 1.9 eV a molecule (47% to 57% of the mean size). Their spread doesn't show this error, and how it's shared among the steps is unknown.", "A random 75 early fragments were searched again, about three times as hard and from another seed. In rev-vdW-DF2 that found a state over 0.1 eV lower (3% of a mean formation energy) in 6 of them, by at most 0.8 eV. The larger ones among them had had about 50 to 65 starts on PET-MAD, where later ones have 112."], "first_starts_that_became_something_else_on_PET-MAD": {"Ir(CHCHCHCHC)*": 5, "Ir(CHCHCHCH)C*": 2, "Ir(cyclo[CCCHCHCH])* + H*": 1, "IrH(CCHCHCHC)*": 1, "others": 1}, "formation_energy_eV": {"reaction": "Ir(solid) + 5 CH4(g) → Ir(cyclo[CCHCHCHCH])* + 8 H2(g)", "rev-vdW-DF2": 4.71, "r²SCAN+rVV10": 5.16, "optB88-vdW": 4.78, "RPBE": 6.49, "range": "1.78 eV, 34% of their mean size (0.45 eV without RPBE)", "signs": "agree"}, "in_rev-vdW-DF2": {"bonded": "Ir to 4 Ir; C to 1 Ir (×4)", "bonds_to_the_slab_Å": {"Ir1–Ir(s)": [2.48, 2.48, 2.72, 2.72], "C3–Ir(s)": [2.27], "C5–Ir(s)": [2.14], "C7–Ir(s)": [2.14], "C9–Ir(s)": [2.27]}, "own_bonds_Å": {"Ir1–C2": 1.95, "C2–C3": 1.46, "C3–C5": 1.48, "C5–C7": 1.5, "C2–C9": 1.46, "C7–C9": 1.48}, "bader_charge_e": -0.24, "bader_charges_e": {"Ir1": 0.06, "C2": -0.18, "C3": -0.11, "C5": -0.1, "C7": -0.1, "C9": -0.11}, "work_function_eV": {"clean": 5.81, "with_it": 5.02}, "d_band_centre_of_the_bonded_atoms_when_clean_eV": -2.02, "largest_move_of_a_slab_atom_Å": 0.14, "wavenumbers_cm-1": "96 100 134 135 201 211 336 351 428 556 615 736 779 786 813 852 903 911 939 1000 1018 1115 1187 1233 1257 1283 3024 3035 3078 3079", "poses_and_their_eV_above_it_on_the_structures_mesh": [["Ir to 4 Ir; C to 1 Ir (×4)", 0.0], ["Ir to 4 Ir; C to 1 Ir (×5)", 0.12], ["Ir to 4 Ir; C to 2 Ir; C to 1 Ir (×2)", 0.4], ["Ir to 4 Ir; C to 1 Ir (×4)", 0.43]], "structure_Å": "Ir1 0.00 0.00 1.73; C2 0.00 1.88 2.25; C3 1.19 2.72 2.14; H4 2.13 2.46 2.62; C5 0.75 4.13 2.06; H6 1.26 4.89 2.67; C7 -0.75 4.13 2.06; H8 -1.27 4.89 2.66; C9 -1.19 2.72 2.14; H10 -2.14 2.45 2.62; Ir(s) 1.46 -1.12 0.06; Ir(s) 1.41 1.70 0.13; Ir(s) -1.46 -1.12 0.06; Ir(s) -1.41 1.69 0.13; Ir(s) 1.36 4.44 0.03; Ir(s) -1.36 4.44 0.03"}, "notes_on_the_results": {"doubts": ["It has a ring that lies on the slab, and holds its Ir by only one carbon, so it's well on the way to splitting."]}, "run_times": ["a search for a fragment's poses with the learned potential PET-MAD (90 atoms): 1,009 s on 16 vCPUs (AMD EPYC).", "relaxations with a learned potential, and not DFT (90 atoms): 21 s on one shared H100.", "rev-vdW-DF2 relaxation of a slab, 6 runs (80 to 90 atoms): 58 to 514 s each on 16 vCPUs (AMD EPYC, Intel Xeon).", "rev-vdW-DF2 single point on a slab, with a search for lower electronic states, 3 runs (80 to 90 atoms): 29 to 641 s each on 16 vCPUs (AMD EPYC).", "r²SCAN+rVV10 single point on a slab, with a search for lower electronic states, 2 runs (80 to 90 atoms): 193 to 319 s each on 16 vCPUs (AMD EPYC, Intel Xeon).", "optB88-vdW single point on a slab, with a search for lower electronic states, 2 runs (80 to 90 atoms): 49 to 258 s each on 16 vCPUs (AMD EPYC, Intel Xeon).", "RPBE single point on a slab, with a search for lower electronic states, 2 runs (80 to 90 atoms): 56 to 76 s each on 16 vCPUs (AMD EPYC).", "rev-vdW-DF2 force constants of an adsorbate by finite differences in the DFT code, 2 runs (90 atoms): 1,511 to 1,540 s each on 16 vCPUs (Intel Xeon)."]}